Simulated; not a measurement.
{"series": "Ions by the loss of thf from In(thf)X3, in the gas", "what_changes": "the ligand X", "about": "These values are gathered from the members' own records, and the series may have further members that aren't given here. A pair of members is compared in the methods that have both. The methods disagree on it if two put it in opposite orders, each by more than any stated margin, and it's otherwise too close to tell if one is within that margin. Signs are counted likewise. A percentage is null where the mean size is within the margin. Agreement between methods doesn't show that they're right.", "quantities": [{"quantity": "the threshold at 0 K of dissociative ionisation, in eV", "methods_and_checks": ["A threshold is the least energy that an electron has to bring for the parts at rest, with no barrier or resonance calculated, and a negative one means that the step gives out energy. Single points in PySCF, in a triple-zeta basis with diffuse functions (quadruple zeta for CCSD(T)), on ωB97X-D3(BJ) structures, with a shared spin–orbit shift and, unless the value is vertical, zero-point energy. A member may never have been made. Each ion has the lowest form that any start reached. Other isomers weren't searched for, and may lie lower. The check that follows covers only the members that are marked as within it. On 16 measured thresholds of dissociative ionisation (of halomethanes, three hydrides and three carbonyls), ωB97M-V is off by a mean of 0.25 eV (2.1%), which passes the limit of 3% that was set beforehand, as do its trends."], "members": [{"member": "e⁻ + InMe3(thf) → InMe3⁺ + THF + 2 e⁻ (X = Me)", "ωB97M-V": 8.67, "PBE0-D3(BJ)": 8.43, "r²SCAN-D4": 8.36, "B2GP-PLYP-D3(BJ)": 8.58}, {"member": "e⁻ + InF3(thf) → InF3⁺ + THF + 2 e⁻ (X = F)", "ωB97M-V": 14.28, "PBE0-D3(BJ)": 14.04, "r²SCAN-D4": 13.9, "B2GP-PLYP-D3(BJ)": 14.56}, {"member": "e⁻ + InCl3(thf) → InCl3⁺ + THF + 2 e⁻ (X = Cl)", "ωB97M-V": 12.2, "PBE0-D3(BJ)": 11.93, "r²SCAN-D4": 11.94, "B2GP-PLYP-D3(BJ)": 12.24}, {"member": "e⁻ + InBr3(thf) → InBr3⁺ + THF + 2 e⁻ (X = Br)", "ωB97M-V": 11.31, "PBE0-D3(BJ)": 11.05, "r²SCAN-D4": 11.09, "B2GP-PLYP-D3(BJ)": 11.32}], "agreement": {"margin": 0.05, "all methods": {"on_each_member's_sign": {"agree": 4, "disagree": 0}, "on_each_pair's_order": {"agree": 6, "disagree": 0}}, "PBE0-D3(BJ) against ωB97M-V": {"on_each_member's_sign": {"agree": 4, "disagree": 0}, "on_each_pair's_order": {"agree": 6, "disagree": 0}, "mean_difference": -0.252, "mean_absolute_difference_as_percent_of_the_mean_size": 2.2, "mean_absolute_difference_in_changes_between_members_as_percent_of_their_mean_size": 0.6}, "r²SCAN-D4 against ωB97M-V": {"on_each_member's_sign": {"agree": 4, "disagree": 0}, "on_each_pair's_order": {"agree": 6, "disagree": 0}, "mean_difference": -0.292, "mean_absolute_difference_as_percent_of_the_mean_size": 2.5, "mean_absolute_difference_in_changes_between_members_as_percent_of_their_mean_size": 3.0}, "B2GP-PLYP-D3(BJ) against ωB97M-V": {"on_each_member's_sign": {"agree": 4, "disagree": 0}, "on_each_pair's_order": {"agree": 6, "disagree": 0}, "mean_difference": 0.06, "mean_absolute_difference_as_percent_of_the_mean_size": 0.9, "mean_absolute_difference_in_changes_between_members_as_percent_of_their_mean_size": 6.4}}}, {"quantity": "the threshold at 0 K of dissociative attachment, with the electron on what remains, in eV", "methods_and_checks": ["A threshold is the least energy that an electron has to bring for the parts at rest, with no barrier or resonance calculated, and a negative one means that the step gives out energy. Single points in PySCF, in a triple-zeta basis with diffuse functions (quadruple zeta for CCSD(T)), on ωB97X-D3(BJ) structures, with a shared spin–orbit shift and, unless the value is vertical, zero-point energy. A member may never have been made. Each ion has the lowest form that any start reached. Other isomers weren't searched for, and may lie lower. Thresholds of attachment aren't checked against measurements."], "members": [{"member": "e⁻ + InMe3(thf) → InMe3⁻ + THF (X = Me)", "ωB97M-V": 0.4, "PBE0-D3(BJ)": 0.29, "r²SCAN-D4": 0.24, "B2GP-PLYP-D3(BJ)": 0.43}, {"member": "e⁻ + InF3(thf) → InF3⁻ + THF (X = F)", "ωB97M-V": -1.13, "PBE0-D3(BJ)": -1.22, "r²SCAN-D4": -1.23, "B2GP-PLYP-D3(BJ)": -1.09}, {"member": "e⁻ + InCl3(thf) → InCl3⁻ + THF (X = Cl)", "ωB97M-V": -1.24, "PBE0-D3(BJ)": -1.34, "r²SCAN-D4": -1.37, "B2GP-PLYP-D3(BJ)": -1.18}, {"member": "e⁻ + InBr3(thf) → InBr3⁻ + THF (X = Br)", "ωB97M-V": -1.31, "PBE0-D3(BJ)": -1.41, "r²SCAN-D4": -1.45, "B2GP-PLYP-D3(BJ)": -1.25}], "agreement": {"margin": 0.05, "all methods": {"on_each_member's_sign": {"agree": 4, "disagree": 0}, "on_each_pair's_order": {"agree": 6, "disagree": 0}}, "PBE0-D3(BJ) against ωB97M-V": {"on_each_member's_sign": {"agree": 4, "disagree": 0}, "on_each_pair's_order": {"agree": 6, "disagree": 0}, "mean_difference": -0.1, "mean_absolute_difference_as_percent_of_the_mean_size": 9.8, "mean_absolute_difference_in_changes_between_members_as_percent_of_their_mean_size": 1.1}, "r²SCAN-D4 against ωB97M-V": {"on_each_member's_sign": {"agree": 4, "disagree": 0}, "on_each_pair's_order": {"agree": 6, "disagree": 0}, "mean_difference": -0.133, "mean_absolute_difference_as_percent_of_the_mean_size": 13.0, "mean_absolute_difference_in_changes_between_members_as_percent_of_their_mean_size": 3.6}, "B2GP-PLYP-D3(BJ) against ωB97M-V": {"on_each_member's_sign": {"agree": 4, "disagree": 0}, "on_each_pair's_order": {"agree": 6, "disagree": 0}, "mean_difference": 0.0475, "mean_absolute_difference_as_percent_of_the_mean_size": 4.7, "mean_absolute_difference_in_changes_between_members_as_percent_of_their_mean_size": 2.1}}}]}